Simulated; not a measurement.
{"formula": "RbHg2RuBr8", "space_group": "P-1", "property": "refractive index and optical absorption", "method": {"name": "r²SCAN+rVV10 by independent particles, moved to HSE06's gap, without excitons, local fields, phonons or spin–orbit coupling", "program": "dft", "known_error": "We have no test on magnets, and in our tests on 54 other crystals with direct gaps over 1.2 eV, it missed the refractive index measured below the gap by 3% on average."}, "notes": ["Spin–orbit coupling, which is left out, may change the gap and this spectrum.", "The onsets share the error of HSE06's gap. In our one test on a magnet of a 4d or 5d metal HSE06's gap was about 2 eV wider than the measured one, and in 44 magnetic insulators of 3d metals it missed by 0.7 eV on average.", "Coordinates of k are in the reciprocal axes of the conventional cell.", "The remaining notes are on the crystal's structure and ground state.", "Without a U, the gap in r²SCAN+rVV10 of a compound with moments on an open d shell can be several times too narrow.", "The magnetic orders were compared without spin–orbit coupling, which is strong on Ru, and can change which is lowest.", "r²SCAN+rVV10 can choose the wrong magnetic order, or give one to a crystal that really has none."], "caution": "Some of these results are doubtful; see the notes after them.", "structure": {"cell": {"a": 6.689, "b": 6.824, "c": 8.518, "alpha": 70.95, "beta": 84.34, "gamma": 83.74}, "sites": [["Rb", "1a", 0, 0, 0], ["Hg", "2i", 0.5032, 0.4196, 0.267], ["Ru", "1g", 0, 0.5, 0.5], ["Br", "2i", 0.0837, 0.5151, 0.7766], ["Br", "2i", 0.2926, 0.7082, 0.3669], ["Br", "2i", 0.2188, 0.1716, 0.5368], ["Br", "2i", 0.5001, 0.8048, 0.919]], "relaxed_in": "r²SCAN+rVV10", "starting_structure": "a calculated one from the Alexandria database"}, "values": {"refractive_index_at_long_wavelengths": 2.14, "electronic_permittivity": 4.58, "refractive_index_at_589_nm": 2.31, "refractive_index_at_589_nm_by_polarisation": {"at 54° from c": 2.12, "at 34° from a": 2.33, "at 49° from b": 2.47}, "birefringence_at_long_wavelengths": 0.235, "birefringence_at_589_nm": 0.351, "abbe_number": null, "onset_of_direct_absorption_at_1_per_μm_eV": 2.07, "onset_above_band_gap_eV": 0.18, "onset_of_direct_absorption_at_10_per_μm_eV": 3.24, "direct_absorption_at_589_nm_per_μm": 1.3, "efficiency_of_an_ideal_solar_cell_0.5_μm_thick_by_direct_absorption_percent": 12.0}, "ground_state": {"method": "r²SCAN+rVV10", "program": "dft", "energy_above_hull_meV_per_atom": 19, "magnetic_order": "ferromagnetic", "kind_of_order_is_decided_in_this_method": false}, "notes_on_the_results": {"notes": ["Every transition is moved up by 1.32 eV, which makes the least direct gap 1.97 eV, as in HSE06. The band gap in HSE06 is 1.89 eV, and without phonons nothing is absorbed between the two.", "The transition across r²SCAN+rVV10's least direct gap, at the zone-boundary point k = (0.5, 0, 0.5), is forbidden or nearly so: its Kane energy 2|p|²/m is under 0.01 eV. No transition at that point up to 3.0 eV higher has a mean Kane energy of 1 eV.", "Some polarisation reaches 1 per μm at 2.00 eV, but from 2.45 to 2.93 eV none does, and only at 3.14 eV do they all. The first polarisation lies at 7° from b and the last at 50° from c, 70° apart. In between, the strongest absorption falls back to 0.00 per μm, at 2.78 eV.", "Up to 9 eV, the mean ε₂, smoothed by 0.1 eV, has peaks of 0.32 at 2.2 eV, 3.1 at 3.8 eV and 5.2 at 5.1 eV.", "Light of 589 nm lies above the direct gap, so the index there is the real part of a complex one, which we haven't tested and which can change fast with the wavelength. The mean index rises by 0.0544 from 656 to 486 nm, for an Abbe number of 24.1, which doesn't count, since the crystal absorbs at or near those wavelengths.", "Sunlight (AM1.5G) offers 17.3 mA/cm² above the band gap of 1.89 eV, of which a film 500 nm thick on a mirror, with no reflection at its front, absorbs 8.3 by direct transitions. With only the radiative loss of a perfect absorber with that gap, a film's efficiency would be 12.0%. That is as uncertain as the absorption near the edge.", "The shift exceeds the gap that it corrects, so the strength of the absorption near the edge is uncertain. Where that absorption is strong, the index is uncertain too, even at long wavelengths. In a magnet one shift for all transitions is crude, and those within an ion's own shell, which colour many such crystals, are missing. If p, d or f levels of Hg form a band edge, spin–orbit coupling mixes them, which can brighten a weak or forbidden transition, though not one that parity forbids, and can shrink the spread between polarisations.", "A weaker band lies below the main absorption, and the onset at 1 per μm may be either's.", "The remaining notes are on the crystal's structure and ground state.", "The crystal's relaxation moved far from the starting structure.", "The magnetic order is undecided, since the lowest states are too close to rank with confidence.", "The gap depends on the order: in r²SCAN+rVV10 and on the same k-points, another state, with opposed spins and no net moment, has a gap that is 0.06 eV wider."]}, "run_times": {"this_property": ["HSE06 single point with band energies (12 atoms, 3×3×3 k-mesh, bands at 9 k-points, spin-polarised): 56 s on 16 vCPUs (Intel Xeon).", "r²SCAN+rVV10 single point with independent-particle optics (12 atoms, 120 k-points, 60-point k-mesh for the optics, 130 bands, k·p interpolation between the k-points, spin-polarised): 85 s on 16 vCPUs (Intel Xeon).", "r²SCAN+rVV10 single point with independent-particle optics (12 atoms, 120 k-points, 1 k-point for the optics, 25 empty bands, spin-polarised): 98 s on 16 vCPUs (Intel Xeon).", "Together these used 64 vCPU-minutes."]}}